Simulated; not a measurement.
{"formula": "Y3Si2", "space_group": "Immm", "property": "electric field gradients and quadrupole couplings", "method": {"name": "r²SCAN", "program": "dft", "known_error": "These runs use the DFT code's usual PAW data, as the ground state did."}, "notes": ["The gradients are for atoms at rest. Vzz is the tensor's principal value of largest size. A site's number counts its element's sites in the structure's order.", "The gradients are those of the magnetic state, whose order, uneven filling of the orbitals or slight distortion can give a site a gradient or an asymmetry that the structure's symmetry forbids. Where it makes a site's atoms differ, the largest is given."], "caution": "Some of these results are doubtful; see the notes after them.", "structure": {"cell": {"a": 4.319, "b": 6.256, "c": 8.892}, "sites": [["Y", "2a", 0, 0, 0], ["Y", "4j", 0.5, 0, 0.3015], ["Si", "4h", 0, 0.1969, 0.5]], "relaxed_in": "r²SCAN", "starting_structure": "a calculated one from the Alexandria database"}, "values": {"sites": {"Y1": {"Vzz_1e21_V_per_m2": 13.3, "asymmetry": 0.41}, "Y2": {"Vzz_1e21_V_per_m2": -1.86, "asymmetry": 0.92}, "Si": {"Vzz_1e21_V_per_m2": -3.45, "asymmetry": 0.32, "Vzz_axis": "along a"}}}, "ground_state": {"method": "r²SCAN", "program": "dft", "energy_above_hull_meV_per_atom": 110, "magnetic_order": "ferromagnetic", "kind_of_order_is_decided_in_this_method": false}, "notes_on_the_results": {"notes": ["By Löwdin's projections in the DFT code, Si's p orbital along the axis of Vzz holds 1.16 electrons, and the two across it 1.01 each on average. These counts move charge from anions to cations, so they compare only between sites with like neighbours, and to about 0.03 electron. In our tests an imbalance of under 0.2 electron followed the gradient poorly.", "At Y1 and Y2, a coarser mesh of k-points may change the gradient by up to a quarter, or by 0.04 × 10²¹ V/m² where it is small.", "Where the asymmetry is near 1, Vzz's sign and axis say little.", "The remaining notes are on the crystal's structure and ground state.", "Another structure of this formula, one built by analogy with a form of Ce₃Si₂, in space group P4/mbm, lies 81 meV per atom below the crystal.", "The magnetic order is undecided, since the lowest states are too close to rank with confidence. DFT often gives a metal weak moments that the real one lacks, so this one's may not be real."]}, "run_times": {"this_property": ["r²SCAN single point with electric field gradients (5 atoms, 3,600 k-points, spin-polarised): 5.6 min on 4 vCPUs (Intel Xeon).", "r²SCAN single point with electric field gradients on a coarser k-mesh as a check (5 atoms, 1,728 k-points, spin-polarised): 2.1 min on 4 vCPUs (Intel Xeon).", "r²SCAN single point, 2 runs (5 atoms, 768 k-points, spin-polarised): 56 to 69 s each on 4 vCPUs (AMD EPYC).", "Together these used 39 vCPU-minutes."]}}